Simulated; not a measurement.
{"material": "amorphous W₆₄B₃₆", "nominal_atomic_percent": {"B": 36.0, "W": 64.0}, "how_its_cells_were_made": "The learned potential PET-MAD-S 1.6 cooled 6 melts of about 100 atoms (starting temperature 4500 K) at 120 K/ps, with its pressure corrected to DFT's, to 45% of their starting temperature, and then to 300 K in a few ps. VASP, in r²SCAN at one k-point, without spin, then relaxed each glass's atoms and volume at 0 K. So fast a quench leaves more disorder than a real glass has, and the composition may really crystallise or unmix.", "cell": "Number 5 of 6. One cell's values scatter about the glass's.", "atoms_in_the_cell": {"B": 36, "W": 64}, "structure": {"method": "A learned potential's quench, relaxed in r²SCAN by VASP.", "cubic_cell_side_angstrom": 10.782, "positions_angstrom": {"B": [[0.29, 7.85, 4.85], [3.69, 1.65, 7.23], [3.36, 10.12, 3.55], [0.3, 10.63, 1.79], [5.62, 5.48, 6.09], [10.0, 0.04, 3.24], [5.34, 0.98, 9.88], [7.2, 6.62, 0.66], [4.16, 0.21, 0.04], [8.29, 0.09, 6.57], [6.16, 2.91, 4.17], [8.08, 3.97, 0.57], [4.28, 8.31, 8.89], [1.58, 7.01, 5.73], [4.18, 10.34, 5.0], [1.27, 9.29, 1.4], [7.61, 7.99, 5.54], [9.53, 5.04, 5.76], [2.43, 5.71, 1.55], [9.44, 5.6, 8.69], [0.85, 8.0, 9.13], [1.42, 5.52, 6.8], [1.27, 10.67, 8.96], [1.15, 3.16, 9.17], [5.74, 9.33, 8.56], [6.89, 2.79, 7.3], [9.19, 1.81, 3.19], [4.66, 0.86, 5.95], [4.03, 4.98, 1.37], [6.35, 4.36, 7.15], [10.1, 6.07, 2.29], [3.85, 6.5, 3.5], [9.7, 2.8, 1.67], [9.27, 3.27, 5.8], [2.2, 2.58, 1.25], [7.65, 8.49, 3.73]], "W": [[1.17, 9.81, 3.78], [5.92, 4.72, 0.19], [4.52, 2.53, 0.95], [9.17, 5.87, 0.19], [2.65, 3.84, 7.66], [6.06, 6.91, 4.42], [7.31, 2.76, 2.32], [6.48, 7.26, 9.55], [7.6, 1.81, 5.3], [7.77, 8.9, 7.51], [2.98, 8.15, 2.12], [8.87, 1.88, 7.85], [2.91, 4.14, 10.39], [7.19, 2.14, 10.29], [10.04, 10.32, 7.91], [0.84, 5.63, 9.29], [10.57, 9.7, 10.5], [4.88, 3.16, 5.9], [0.69, 1.81, 2.82], [1.21, 9.37, 6.43], [7.61, 4.33, 8.92], [3.59, 6.68, 10.51], [9.93, 8.52, 2.45], [2.85, 0.44, 1.75], [9.11, 6.71, 4.39], [5.32, 7.69, 6.89], [9.91, 4.08, 3.62], [9.09, 0.68, 1.13], [0.6, 4.32, 1.23], [2.57, 7.29, 7.78], [5.19, 4.51, 3.2], [7.75, 6.2, 7.01], [10.5, 4.01, 7.48], [3.43, 5.53, 5.49], [4.81, 5.58, 8.3], [6.16, 0.74, 7.65], [4.93, 1.26, 3.65], [3.36, 8.29, 4.97], [5.13, 9.04, 0.14], [0.7, 1.49, 10.73], [5.4, 9.29, 3.0], [1.29, 6.32, 3.53], [5.37, 6.87, 1.74], [6.13, 0.42, 1.27], [10.43, 7.01, 6.97], [10.24, 1.15, 5.3], [1.18, 3.6, 5.22], [2.7, 3.81, 3.08], [7.63, 10.18, 9.8], [3.01, 1.38, 9.43], [9.83, 3.28, 10.07], [6.27, 9.9, 5.49], [9.38, 9.37, 5.15], [2.45, 1.19, 5.08], [7.68, 8.7, 1.2], [7.41, 4.47, 4.96], [9.34, 7.79, 9.31], [7.75, 5.51, 2.43], [0.84, 7.15, 0.69], [3.64, 10.04, 7.33], [1.14, 1.5, 7.45], [5.09, 3.01, 8.79], [7.76, 10.72, 3.33], [2.57, 9.32, 10.16]]}}, "density": {"method": "The volume that VASP's r²SCAN gave after the learned potential's quench.", "known_error": "Against 31 measured amorphous metals it was 3% high on average, and its root-mean-square error in a change was 9%.", "g_per_cm3": 16.1}, "resistivity": {"method": "Calculated by the Kubo–Greenwood formula, in r²SCAN without spin, by our plane-wave PAW DFT code, at 500 eV on a shifted 3×3×3 mesh. The formula's delta function is broadened to a half-width of 0.1 eV at 1/e of its height. The conductivity is averaged over the axes. The structure is VASP's relaxed one, with no thermal motion, so the temperature enters only by the Fermi function. Spin–orbit coupling, localisation beyond the cell, and a real sample's impurities, voids and surfaces are left out.", "known_error": "It narrowly missed our bar on 93 measured amorphous metals with under 40% of Mn, Fe and Co. It was about 10% low on average, and the root-mean-square error of the logarithm was 26% (32% among films), against 53% for one constant. By a split made afterwards, the 71 that are based on transition metals give 21% against 28%, with 83% of clearly different pairs in the right order, where our bar is 85%. All ten that measure over 300 µΩ cm came out at 0.4 to 0.7 of that. Only one of the 93 held nitrogen, and none was a boride or phosphide of an early transition metal.", "at_300_k_microohm_cm": 178.0, "at_other_broadenings_microohm_cm": {"0.05 eV": 180.0, "0.2 eV": 174.0, "0.4 eV": 160.0}, "notes_on_the_results": {"cautions": ["Among the checked alloys that were calculated at 100 to 200 µΩ cm, one constant did as well as this method (22%), so a small difference from another such alloy may not be real."]}}, "density_of_states": {"method": "Our sums over the same levels, in r²SCAN without spin, by our plane-wave PAW DFT code, each broadened by exp(−x²/s²) with s = 0.15 eV, and counting both spins.", "known_error": "It wasn't checked against measurements. A measured Sommerfeld coefficient is larger than the bare one, by the electrons' coupling to vibrations and spins.", "at_the_fermi_level_per_ev_and_atom": 0.4}, "run_times": ["r²SCAN ground state and Kubo–Greenwood sums in our DFT code (100 atoms): 149 s on 16 vCPUs (AMD EPYC)."]}